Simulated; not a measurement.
{"formula": "HfTi3O8", "space_group": "P-1", "property": "surface energy and band edges", "of": {"face": "(1 0 -2)", "termination": "HfTiO6, with 2 Ti at 0.31 Å beneath it as cut"}, "method": {"name": "r²SCAN on a slab, with HSE06 for the band edges that are marked so", "program": "dft", "known_error": "In our tests on ten faces, ionisation energies were on average 0.4 eV off in HSE06 and 0.8 in r²SCAN, and up to 1.1 and 1.7 too low (MgO), and seven faces' affinities 0.3 and 0.4 eV off on average, and up to 0.9 and 1.2; the surface energy is untested."}, "notes": ["The band edges are the crystal's own, and leave out the face's states in the gap.", "The cut breaks 11.4 Ti–O (1.92 to 2.22 Å) and 5.7 Hf–O (2.08 to 2.21 Å) bonds per nm², for the two new faces together.", "The slab is bare and stoichiometric. A learned potential (PET-OMat) chose its cut and starting positions, from which r²SCAN relaxed it, with its middle held. A reconstruction may have been missed.", "The values leave out spin–orbit coupling.", "The remaining notes are on the crystal's structure and ground state.", "The gap in r²SCAN is typically 20 to 30% too narrow, by our tests."], "caution": "Some of these results are doubtful; see the notes after them.", "values": {"surface_energy_J_per_m2": 1.22, "ionisation_energy_eV": 6.91, "electron_affinity_eV": 4.03, "ionisation_energy_hse06_eV": 7.6, "electron_affinity_hse06_eV": 3.54, "gap_at_face_eV": 2.73, "filled_surface_states_above_valence_top_eV": 0.14, "tensile_surface_stress_averaged_over_directions_N_per_m": 0.3, "outer_atoms_move_out_from_slab_middle_A": {"Ti": -0.2, "Hf": -0.11, "O": {"least": -0.17, "greatest": 0.22}}}, "structure": {"cell": {"a": 4.891, "b": 5.16, "c": 9.853, "alpha": 91.16, "beta": 90.99, "gamma": 99.23}, "sites": [["Hf", "2i", 0.2148, 0.2923, 0.228], ["Ti", "2i", 0.2172, 0.2761, 0.7245], ["Ti", "2i", 0.2349, 0.7904, 0.5234], ["Ti", "2i", 0.2372, 0.7901, 0.0265], ["O", "2i", 0.0377, 0.0412, 0.3764], ["O", "2i", 0.0461, 0.0427, 0.8702], ["O", "2i", 0.0598, 0.5562, 0.3781], ["O", "2i", 0.0687, 0.5327, 0.881], ["O", "2i", 0.4231, 0.6312, 0.6524], ["O", "2i", 0.4411, 0.1368, 0.5934], ["O", "2i", 0.4409, 0.6567, 0.1605], ["O", "2i", 0.4441, 0.1448, 0.0863]], "relaxed_in": "r²SCAN", "starting_structure": "an ordered model of a disordered alloy, made by putting other elements into a structure from the Materials Project or the Crystallography Open Database and relaxing it with the learned potential PET-OMat", "slab": {"atoms": 144, "thickness_A": 20.9, "surface_cell": {"a": 5.16, "b": 13.76, "gamma": 97.4}}}, "ground_state": {"method": "r²SCAN", "program": "dft", "energy_above_hull_meV_per_atom": 50, "magnetic_order": "none"}, "notes_on_the_results": {"notes": ["Relaxing moves O atoms by up to 1.1 Å, so the values are of a face that has rearranged, and may no longer end as it was cut.", "The surface stress isn't converged with thickness: a thinner slab gives 1.2 N/m."]}, "run_times": {"this_property": ["The learned potential PET-OMat, first guess at the structure, which DFT may not use (24 atoms): 11 s on 4 vCPUs (AMD EPYC).", "The learned potential PET-OMat, screening and relaxations of candidate slabs, 4 runs: from 2.2 min (at most 128 atoms, 1 face) to 14 min (at most 128 atoms, 18 faces) on 16 vCPUs (AMD EPYC), summing to 25 min.", "r²SCAN relaxation in a fixed cell, 6 runs (8 k-points, cell with vacuum): from 45 s (72 atoms, 7 steps) to 3.2 min (144 atoms, 10 steps) on 16 vCPUs (AMD EPYC), summing to 11 min.", "r²SCAN single point, 12 runs: from 7 s (24 atoms, 75 k-points) to 74 s (144 atoms, 8 k-points, cell with vacuum) on 16 vCPUs (AMD EPYC), summing to 5.7 min.", "r²SCAN single point with band energies, 3 runs (bands at 22 k-points, cell with vacuum): from 99 s (120 atoms, 10 k-points) to 2.3 min (144 atoms, 8 k-points) on 16 vCPUs (AMD EPYC), summing to 5.9 min.", "r²SCAN single point with band energies, 2 runs (24 atoms, bands at 1 k-point): 9 s (32 k-points) and 12 s (50 k-points) on 4 vCPUs (AMD EPYC).", "HSE06 single point with band energies (24 atoms, 50 k-points, bands at 5 k-points): 52 s on 16 vCPUs (AMD EPYC).", "HSE06 single point, 2 runs (72 atoms, 6 k-points, cell with vacuum): 2.0 to 2.7 h each on 16 vCPUs (AMD EPYC).", "HSE06 single point (96 atoms, 3 k-points, cell with vacuum): 15 min on 32 vCPUs (AMD EPYC).", "Together these used 97 vCPU-hours.", "These runs were for 3 cuts of its faces together."]}}